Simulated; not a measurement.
{"formula": "AlO(OH)", "space_group": "Pnma", "property": "the thermal expansion, the Grüneisen parameter, and the volume and bulk modulus when warm", "method": {"name": "quasi-harmonic phonons, starting from the crystal as relaxed in r²SCAN", "program": "The DFT code; the learned potential PET-OMAD; the learned potential PET-MAD; the learned potential PET-OMat", "settings": {"functional": "r2SCAN", "axes": true}, "run_in": "r²SCAN", "by_quantity": ["bulk modulus: r²SCAN, Reuss's bound at 300 K", "Grüneisen parameter: r²SCAN, quasi-harmonic to first order, at 300 K", "heat capacity: r²SCAN, quasi-harmonic to first order, at constant pressure, with the electrons' part, if any, at 300 K", "linear thermal expansion: r²SCAN, quasi-harmonic to first order, at 300 K; a mean over directions", "mean linear thermal expansion: r²SCAN, quasi-harmonic to first order; a mean over directions"], "in_general": "Phonons at a few wavevectors are calculated with the crystal pulled and pushed, after relaxing it in the chosen functional. Grüneisen's relation gives the expansion, at the volume of 0 K. Further anharmonicity and magnetic disorder are left out. For 50 simple crystals at 300 K, PBEsol and r²SCAN were typically 5–10% off measurement, and one time in ten a quarter off (Adachi, 2009; Corruccini and Gniewek, 1961; others). The DFT code gives the forces and stresses. Our own scripts take the compliance and the phonons by finite differences, and sum over the modes. Learned potentials, on structures that they relaxed, usually guide the choice of wavevectors and swelling.", "caveats": ["Learned potentials only chose its wavevectors and screened its stability.", "This first-order formula was chosen here over the full quasi-harmonic one because it matched measured expansions better, and this crystal may have been among those compared."]}, "caution": "Some of these results are doubtful; see the notes after them.", "structure": {"cell": {"a": 9.417, "b": 2.843, "c": 4.398}, "sites": [["Al", "4c", 0.1443, 0.25, 0.0466], ["O", "4c", 0.3014, 0.25, 0.7901], ["O", "4c", 0.4462, 0.25, 0.3035], ["H", "4c", 0.4114, 0.25, 0.0899]], "relaxed_in": "r²SCAN", "starting_structure": "a measured one from the Crystallography Open Database"}, "values": {"mean_linear_thermal_expansion_at_300_K_by_r²SCAN_in_10⁻⁶/K": 7.8, "mean_linear_thermal_expansion_from_300_to_1000_K_by_r²SCAN_in_10⁻⁶/K": 10.9, "mean_Grüneisen_parameter_at_300_K_by_r²SCAN": 1.18, "thermal_pressure_coefficient_at_300_K_by_r²SCAN_in_MPa/K": 3.48, "Reuss_bulk_modulus_at_300_K_by_r²SCAN_in_GPa": "145.8 (and 151.3 at 0 K without vibrations)", "heat_capacity_at_constant_pressure_at_300_K_by_r²SCAN_in_J/(K·mol_of_atoms)": 13.2, "volume_at_300_K_with_vibrations_by_r²SCAN_in_Å³_per_atom": "7.43 (and 7.36 without them)", "mean_linear_thermal_expansion_at_300_K_in_the_full_quasi-harmonic_approximation_by_r²SCAN_in_10⁻⁶/K": 8.1, "share_of_the_positive_part_of_the_expansion_at_300_K_that_modes_with_a_negative_Grüneisen_parameter_cancel_by_r²SCAN_in_%": 0, "thermal_expansion_along_a_at_300_K_by_r²SCAN_in_10⁻⁶/K": 8.3, "thermal_expansion_along_b_at_300_K_by_r²SCAN_in_10⁻⁶/K": 6.1, "thermal_expansion_along_c_at_300_K_by_r²SCAN_in_10⁻⁶/K": 9.0, "lowest_thermal_expansion_in_any_direction_at_300_K_by_r²SCAN_in_10⁻⁶/K": 6.1, "highest_thermal_expansion_in_any_direction_at_300_K_by_r²SCAN_in_10⁻⁶/K": 9.0}, "notes_on_the_results": {"notes": ["Thermal expansion, quasi-harmonic to first order, in the DFT code with r²SCAN. The phonons are frozen waves at 4 special wavevectors, in supercells of up to 32 atoms, with the crystal pulled and pushed by up to 0.8%. As a check, a set that samples the zone more coarsely (one special wavevector, in a supercell of 64 atoms) gives a mean coefficient of 7.7 × 10⁻⁶/K and a mean Grüneisen parameter of 1.17. Along an axis the two sets differ by up to 1.0. Both sets were chosen by the learned potentials PET-OMAD and PET-MAD, which give 7.4 and 8.4 × 10⁻⁶/K for the mean coefficient, on structures that the potentials relaxed and DFT didn't.", "At 300 K the mean linear coefficient is 7.8 × 10⁻⁶/K: 8.3 along a, 6.1 along b and 9.0 along c. The mean coefficient is 5.3 at 200 K, 9.4 at 400 K, 10.5 at 500 K, 11.5 at 700 K, 12.0 at 1000 K and 12.1 at 1300 K, and averages 10.9 from 300 to 1000 K. The modes and the stiffness are kept as at 0 K, so a real crystal's coefficient usually rises further when hot. At 100 K these wavevectors give 1.7, which may be far off, since they stand poorly for the lowest modes.", "At 300 K the coefficient is the mean Grüneisen parameter, 1.18, times the heat capacity, 2.95 J/(K cm³), over three times the bulk modulus, 148.0 GPa by Reuss's bound, all at the volume that zero-point motion gives at 0 K. The first two multiply to the thermal pressure coefficient, by which the pressure rises at fixed volume: 3.48 MPa/K. The full quasi-harmonic approximation, which lets the crystal soften as it swells and here, as a simplification, takes each frequency as a straight line in the strain, gives 8.1 × 10⁻⁶/K, and in insulators tends to overshoot.", "The lowest third of the modes, at 309 cm⁻¹ on average and with 57% of their kinetic energy on O, have a Grüneisen parameter of 1.28, and add 4.5 × 10⁻⁶/K to the mean coefficient. For the middle third (548 cm⁻¹, 69% on O) those are 1.10 and 2.7, and for the highest (1522 cm⁻¹, 70% on H) 0.99 and 0.7. In the coarser set of wavevectors the parameters differ from these by up to 0.05, and the frequencies by up to 7%. Modes with a negative Grüneisen parameter cancel under 1% of what the rest adds. In the coarser set that share is 0%.", "If the cell were held, the thermal pressure would grow by 3.97 along a, 3.61 along b and 3.12 along c, in MPa/K. The compliances that turn that into strain, at the volume of 0 K, are S₁₁ = 3.36, S₂₂ = 2.76, S₃₃ = 4.24, S₁₂ = −0.72, S₁₃ = −0.78 and S₂₃ = −0.30 per TPa.", "Zero-point motion changes the static crystal's volume by +0.60%, and warming to 300 K by a further +0.32%, which makes 7.43 Å³ per atom. That takes the bulk modulus from the static crystal's 151.3 GPa to 145.8. The heat capacity at 300 K is 13.1 J/(K·mol of atoms) at constant volume, and 13.2 at constant pressure.", "The calculated modes' frequencies follow, in cm⁻¹ at the volume of 0 K, with each one's Grüneisen parameter under an even pressure in brackets. At q = (1/2, 0, 0), which stands for 25.0% of the zone: 2 × 100 (2.08), 2 × 107 (1.04), 2 × 173 (1.69), 2 × 267 (0.75), 2 × 302 (2.00), 2 × 347 (1.55), 2 × 376 (1.18), 2 × 379 (1.07), 2 × 427 (0.94), 2 × 457 (1.71), 2 × 519 (0.96), 2 × 551 (0.82), 2 × 572 (0.91), 2 × 601 (1.03), 2 × 609 (0.72), 2 × 655 (1.20), 2 × 666 (0.98), 2 × 785 (0.65), 2 × 992 (1.52), 2 × 1078 (1.27), 2 × 1184 (1.09), 2 × 1218 (1.05), 2 × 3123 (−1.43), 2 × 3164 (−1.33). At q = (1/2, 0, 1/2), which stands for 25.0% of the zone: 2 × 170 (2.15), 2 × 175 (0.39), 2 × 247 (0.91), 2 × 296 (1.44), 2 × 321 (1.88), 2 × 333 (1.65), 2 × 338 (1.72), 2 × 374 (1.15), 2 × 389 (0.82), 2 × 470 (1.29), 2 × 496 (2.10), 2 × 527 (0.74), 2 × 558 (0.83), 2 × 564 (0.87), 2 × 599 (1.09), 2 × 672 (0.87), 2 × 761 (0.80), 2 × 778 (0.78), 2 × 1024 (1.44), 2 × 1051 (1.34), 2 × 1109 (1.01), 2 × 1200 (0.98), 2 × 3119 (−1.46), 2 × 3234 (−1.13). At q = (1/2, 1/2, 0), which stands for 25.0% of the zone: 4 × 310 (0.99), 4 × 326 (0.78), 4 × 354 (1.02), 4 × 406 (1.97), 4 × 446 (1.46), 4 × 548 (1.29), 4 × 583 (0.87), 4 × 662 (0.65), 4 × 691 (0.93), 4 × 1061 (1.27), 4 × 1184 (1.00), 4 × 3102 (−1.52). At q = (1/2, 1/2, 1/2), which stands for 25.0% of the zone: 4 × 287 (0.76), 4 × 327 (0.94), 4 × 380 (1.57), 4 × 410 (1.55), 4 × 446 (1.19), 4 × 536 (0.90), 4 × 569 (1.02), 4 × 640 (0.91), 4 × 700 (0.85), 4 × 1063 (1.20), 4 × 1192 (1.06), 4 × 3120 (−1.45). Here q is in the reciprocal axes of the conventional cell.", "In DFT the crystal is stable at the wavevectors that were calculated, near the volume that zero-point motion gives it, and hasn't been tested elsewhere. It is stable throughout the zone in the learned potentials PET-OMAD, PET-MAD and PET-OMat, on structures that the potentials relaxed and DFT didn't. Left out are defects, melting and other changes of phase, and any anharmonicity beyond the modes' shift with strain."], "on_the_method": {"caveats": ["The modes and the stiffness are kept as at 0 K, so a real crystal's coefficient usually rises further when hot. At 100 K these wavevectors give 1.7, which may be far off, since they stand poorly for the lowest modes."]}}, "run_times": {"this_calculation": ["The learned potential PET-OMAD, relaxation, and quasi-harmonic phonons in supercells (16-atom unit cell): 5.3 min on 4 vCPUs (Intel Xeon).", "The learned potential PET-MAD, relaxation, and quasi-harmonic phonons in supercells (16-atom unit cell): 7.5 min on 4 vCPUs (Intel Xeon).", "The learned potential PET-OMat, relaxation, and quasi-harmonic phonons in supercells (16-atom unit cell): 5.8 min on 4 vCPUs (Intel Xeon).", "r²SCAN single point, 32 runs (16 atoms, 216 k-points): 5 to 7 s each on 4 vCPUs (AMD EPYC), summing to 3.1 min.", "r²SCAN single point, 210 runs: from 4 s (32 atoms, 40 k-points) to 33 s (64 atoms, 24 k-points) on 16 vCPUs, summing to 31 min.", "Together these used 9.8 vCPU-hours."]}}